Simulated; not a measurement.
{"pair": "As–Se", "atomic_numbers": [33, 34], "series": ["Short-range repulsion between As and another atom", "Short-range repulsion between Se and another atom"], "about": "The energy of two neutral atoms as they're pushed together, over that of the separate atoms in the same method. It sets how an ion scatters and slows in plasma etching, sputtering and implantation. Each value is that of the lowest electronic state found with the nuclei at rest. A real collision can be too fast to stay in that state, and can eject electrons, and in a solid the neighbours change the last few eV.", "method": "All-electron calculations in PySCF, spin-unrestricted, with scalar relativity (spin-free X2C), Gaussian nuclei, density fitting and no spin–orbit coupling. The basis is Dyall's uncontracted all-electron triple-zeta one, to which we added even-tempered diffuse functions, and d and f functions in its gaps. It has no counterpoise correction. Of the functionals, r²SCAN is the main one, and only ωB97M-V has a term for dispersion.", "search": "At each distance r²SCAN searched the spins and the numbers of filled σ, π, δ and φ orbitals, in the like double-zeta basis, with real orbitals and the symmetry C2v. It moved one electron at a time, tried the neighbouring distances' configurations and orbitals, and tried opposite spins on the two atoms. The other methods ranked up to twelve of its configurations within 2 eV of its lowest, in that basis. Its own lowest few and each of theirs were then run in the triple-zeta basis, where each method gives its lowest. They all start from r²SCAN's orbitals, so they can miss a state that it puts higher or lacks, as where Hartree–Fock would part the two spins further, or slide into another of the same symmetry. No solution's stability was tested, so one may be a saddle point, and too high. For each free atom, up to eight within 2 eV were run in every method. A d-block atom was also run from every high-spin filling of its s and d orbitals, and of their hybrids. Under about 100 eV, Hartree–Fock then made a like search of its own for the pair, and gives the lower of its two results. MP2 and CCSD(T) weren't run on that search's states.", "correlated_methods": "CCSD(T) is unrestricted MP2 in the triple-zeta basis, plus the difference between CCSD(T) and MP2 in the double-zeta one, without its highest empty orbitals. For the pair it's the lowest over the configurations that are lowest in r²SCAN, ωB97M-V or MP2. A run with an amplitude over 0.6 has broken down, and isn't counted, for the pair or for an atom. CCSD(T) also needs the same Hartree–Fock determinant in both bases. So under 100 eV it isn't given where a jump in the difference between their MP2 correlation energies suggests otherwise, as at about 0.2% of points. MP2 and CCSD(T) correlate the outer 31 of the 67 electrons, and are given only at distances where a gap still lies between those and the rest. In MP2 tests of four heavy pairs that freeze shallow shells, that raised the repulsion by up to 4% at 20 to 110 eV, and by up to 16% at a few eV.", "formulas": "ZBL, Kr–C and Molière aren't calculations of this pair. They're the general screened Coulomb formulas that simulators of sputtering and implantation use, with the last two on Firsov's screening length, as in SDTrimSP's manual (Mutzke et al., report IPP 2019-02).", "numerical_checks": "A sample of 89 pairs was searched again, about twice as widely. Atoms with open d shells are the hardest to search, and there is one such atom in 39 of those pairs, and two in 14. Of the sample's 1845 distances, the second search was over 0.05 eV lower at 5 (at worst by 0.08 eV, for Mg–La at 2.2 Å, or 4% of its energy of 2.11 eV), and the first at 4 (at worst by 0.12 eV, for Br–Zr at 2 Å, or 7.1% of its energy of -1.67 eV). At 24 test geometries of 12 pairs, a much finer grid, exact integrals on the same density, and dropping fewer nearly dependent functions each moved r²SCAN's repulsion by at most 0.004 eV, and at most 0.7%.", "lab_check": "This sort of pair hasn't been checked against measurements, which we have only for pairs of noble gases. Pairs of noble gases missed our check against 26 curves of 14 pairs, which were fitted to the scattering of fast beams between 1954 and 1974, and mostly come from one review (Leonas, Sov. Phys. Usp. 15, 266 (1973)). At the middles of those curves, from 0.4 to 78 eV, r²SCAN's closest approach is off by a mean 5.4% (the mark was 5%, the signed mean is +3.7% and the worst 13%), CCSD(T)'s by 5.4% and the ZBL formula's by 9.7%. In its changes between pairs, of a mean 0.61 Å, r²SCAN is off by 21% (the mark was a third), with the right sign in 219 of the 222 over 0.1 Å.", "free_atoms_in_r²SCAN": {"As": {"spin": 3, "highest_filled_level_eV": -6.31}, "Se": {"spin": 2, "highest_filled_level_eV": -5.98}}, "energies_eV": [{"distance_Å": 0.25, "r²SCAN": 11342.3, "LDA": 11318.6, "PBE0": 11336.1, "ωB97M-V": 11342.2, "Hartree–Fock": 11349.0, "ZBL": 11488.2, "Kr–C": 11272.5, "Molière": 11312.2}, {"distance_Å": 0.3, "r²SCAN": 7350.1, "LDA": 7332.0, "PBE0": 7345.5, "ωB97M-V": 7350.4, "Hartree–Fock": 7356.2, "ZBL": 7429.4, "Kr–C": 7336.2, "Molière": 7633.7}, {"distance_Å": 0.35, "r²SCAN": 4889.1, "LDA": 4875.4, "PBE0": 4886.1, "ωB97M-V": 4890.1, "Hartree–Fock": 4894.0, "ZBL": 5016.4, "Kr–C": 4972.8, "Molière": 5390.3}, {"distance_Å": 0.4, "r²SCAN": 3414.0, "LDA": 3402.1, "PBE0": 3412.5, "ωB97M-V": 3415.8, "Hartree–Fock": 3422.9, "ZBL": 3503.3, "Kr–C": 3477.3, "Molière": 3929.2}, {"distance_Å": 0.45, "r²SCAN": 2441.9, "LDA": 2430.6, "PBE0": 2440.8, "ωB97M-V": 2443.7, "Hartree–Fock": 2452.7, "ZBL": 2513.7, "Kr–C": 2493.2, "Molière": 2930.5}, {"distance_Å": 0.5, "r²SCAN": 1777.5, "LDA": 1767.9, "PBE0": 1775.9, "ωB97M-V": 1778.6, "Hartree–Fock": 1783.7, "ZBL": 1844.0, "Kr–C": 1825.0, "Molière": 2222.8}, {"distance_Å": 0.6, "r²SCAN": 1013.4, "LDA": 1006.9, "PBE0": 1012.8, "ωB97M-V": 1014.9, "Hartree–Fock": 1018.7, "ZBL": 1045.2, "Kr–C": 1028.2, "Molière": 1325.3}, {"distance_Å": 0.7, "r²SCAN": 567.5, "LDA": 562.5, "PBE0": 567.4, "ωB97M-V": 568.5, "Hartree–Fock": 571.6, "MP2": 567.2, "CCSD(T)": 567.8, "ZBL": 624.3, "Kr–C": 610.2, "Molière": 816.4}, {"distance_Å": 0.8, "r²SCAN": 325.5, "LDA": 321.7, "PBE0": 325.6, "ωB97M-V": 326.4, "Hartree–Fock": 328.8, "MP2": 324.8, "CCSD(T)": 325.4, "ZBL": 387.6, "Kr–C": 376.5, "Molière": 514.2}, {"distance_Å": 0.9, "r²SCAN": 196.9, "LDA": 193.8, "PBE0": 197.2, "ωB97M-V": 197.7, "Hartree–Fock": 200.2, "MP2": 196.3, "CCSD(T)": 196.9, "ZBL": 248.0, "Kr–C": 239.2, "Molière": 329.2}, {"distance_Å": 1.0, "r²SCAN": 124.1, "LDA": 121.4, "PBE0": 124.4, "ωB97M-V": 124.8, "Hartree–Fock": 127.5, "MP2": 123.6, "CCSD(T)": 124.2, "ZBL": 162.7, "Kr–C": 155.4, "Molière": 213.5}, {"distance_Å": 1.1, "r²SCAN": 79.79, "LDA": 77.33, "PBE0": 80.04, "ωB97M-V": 80.32, "Hartree–Fock": 83.29, "MP2": 79.44, "CCSD(T)": 80.06, "ZBL": 109.0, "Kr–C": 102.7, "Molière": 139.9}, {"distance_Å": 1.2, "r²SCAN": 51.21, "LDA": 48.95, "PBE0": 51.41, "ωB97M-V": 51.61, "Hartree–Fock": 54.66, "MP2": 50.93, "CCSD(T)": 51.53, "ZBL": 74.4, "Kr–C": 68.77, "Molière": 92.38}, {"distance_Å": 1.3, "r²SCAN": 32.13, "LDA": 30.07, "PBE0": 32.29, "ωB97M-V": 32.43, "Hartree–Fock": 35.43, "MP2": 31.92, "CCSD(T)": 32.47, "ZBL": 51.66, "Kr–C": 46.52, "Molière": 61.45}, {"distance_Å": 1.4, "r²SCAN": 19.25, "LDA": 17.38, "PBE0": 19.38, "ωB97M-V": 19.49, "Hartree–Fock": 22.36, "MP2": 19.11, "CCSD(T)": 19.6, "ZBL": 36.42, "Kr–C": 31.73, "Molière": 41.12}, {"distance_Å": 1.5, "r²SCAN": 10.59, "LDA": 8.896, "PBE0": 10.7, "ωB97M-V": 10.79, "Hartree–Fock": 13.53, "MP2": 10.53, "CCSD(T)": 10.94, "ZBL": 26.05, "Kr–C": 21.79, "Molière": 27.65}, {"distance_Å": 1.6, "r²SCAN": 4.848, "LDA": 3.301, "PBE0": 4.953, "ωB97M-V": 5.03, "Hartree–Fock": 7.663, "MP2": 4.874, "CCSD(T)": 5.211, "ZBL": 18.88, "Kr–C": 15.04, "Molière": 18.68}, {"distance_Å": 1.8, "r²SCAN": -1.182, "LDA": -2.542, "PBE0": -1.081, "ωB97M-V": -0.988, "Hartree–Fock": 1.514, "MP2": -1.024, "CCSD(T)": -0.811, "ZBL": 10.26, "Kr–C": 7.267, "Molière": 8.623}, {"distance_Å": 2.0, "r²SCAN": -3.253, "LDA": -4.53, "PBE0": -3.14, "ωB97M-V": -2.997, "Hartree–Fock": -0.553, "MP2": -2.774, "CCSD(T)": -2.853, "ZBL": 5.803, "Kr–C": 3.559, "Molière": 4.03}], "closest_approach": {"about": "The turning point of a head-on collision with that energy in the centre-of-mass frame, by interpolating each method's energies.", "values": [{"energy_eV": 1, "distance_Å": {"r²SCAN": 1.702, "LDA": 1.658, "PBE0": 1.706, "ωB97M-V": 1.708, "Hartree–Fock": 1.832, "MP2": 1.704, "CCSD(T)": 1.715, "ZBL": 2.687, "Kr–C": 2.363, "Molière": 2.373}, "formulas'_errors_in_%_of_r²SCAN's_distance": {"ZBL": 57.8, "Kr–C": 38.8, "Molière": 39.4}, "of_the_methods_but_Hartree–Fock": {"spread_in_%_of_r²SCAN's_distance": 3.3, "against_ZBL": "all stop the atoms closer together"}}, {"energy_eV": 3, "distance_Å": {"r²SCAN": 1.644, "LDA": 1.607, "PBE0": 1.646, "ωB97M-V": 1.648, "Hartree–Fock": 1.73, "MP2": 1.644, "CCSD(T)": 1.653, "ZBL": 2.246, "Kr–C": 2.048, "Molière": 2.078}, "formulas'_errors_in_%_of_r²SCAN's_distance": {"ZBL": 36.7, "Kr–C": 24.6, "Molière": 26.4}, "of_the_methods_but_Hartree–Fock": {"spread_in_%_of_r²SCAN's_distance": 2.8, "against_ZBL": "all stop the atoms closer together"}}, {"energy_eV": 10, "distance_Å": {"r²SCAN": 1.509, "LDA": 1.484, "PBE0": 1.51, "ωB97M-V": 1.511, "Hartree–Fock": 1.555, "MP2": 1.508, "CCSD(T)": 1.514, "ZBL": 1.809, "Kr–C": 1.712, "Molière": 1.761}, "formulas'_errors_in_%_of_r²SCAN's_distance": {"ZBL": 19.9, "Kr–C": 13.5, "Molière": 16.8}, "of_the_methods_but_Hartree–Fock": {"spread_in_%_of_r²SCAN's_distance": 2.0, "against_ZBL": "all stop the atoms closer together"}}, {"energy_eV": 30, "distance_Å": {"r²SCAN": 1.314, "LDA": 1.3, "PBE0": 1.315, "ωB97M-V": 1.316, "Hartree–Fock": 1.337, "MP2": 1.313, "CCSD(T)": 1.316, "ZBL": 1.457, "Kr–C": 1.415, "Molière": 1.479}, "formulas'_errors_in_%_of_r²SCAN's_distance": {"ZBL": 10.9, "Kr–C": 7.7, "Molière": 12.6}, "of_the_methods_but_Hartree–Fock": {"spread_in_%_of_r²SCAN's_distance": 1.2, "against_ZBL": "all stop the atoms closer together"}}, {"energy_eV": 100, "distance_Å": {"r²SCAN": 1.049, "LDA": 1.043, "PBE0": 1.049, "ωB97M-V": 1.05, "Hartree–Fock": 1.057, "MP2": 1.048, "CCSD(T)": 1.049, "ZBL": 1.122, "Kr–C": 1.107, "Molière": 1.181}, "formulas'_errors_in_%_of_r²SCAN's_distance": {"ZBL": 7.0, "Kr–C": 5.5, "Molière": 12.6}, "of_the_methods_but_Hartree–Fock": {"spread_in_%_of_r²SCAN's_distance": 0.7, "against_ZBL": "all stop the atoms closer together"}}, {"energy_eV": 300, "distance_Å": {"r²SCAN": 0.816, "LDA": 0.813, "PBE0": 0.816, "ωB97M-V": 0.816, "Hartree–Fock": 0.818, "MP2": 0.815, "CCSD(T)": 0.816, "ZBL": 0.857, "Kr–C": 0.849, "Molière": 0.921}, "formulas'_errors_in_%_of_r²SCAN's_distance": {"ZBL": 5.0, "Kr–C": 4.1, "Molière": 13.0}, "of_the_methods_but_Hartree–Fock": {"spread_in_%_of_r²SCAN's_distance": 0.4, "against_ZBL": "all stop the atoms closer together"}}, {"energy_eV": 1000, "distance_Å": {"r²SCAN": 0.602, "LDA": 0.601, "PBE0": 0.602, "ωB97M-V": 0.603, "Hartree–Fock": 0.603, "ZBL": 0.608, "Kr–C": 0.605, "Molière": 0.657}, "formulas'_errors_in_%_of_r²SCAN's_distance": {"ZBL": 1.0, "Kr–C": 0.5, "Molière": 9.2}, "of_the_methods_but_Hartree–Fock": {"spread_in_%_of_r²SCAN's_distance": 0.2, "against_ZBL": "all stop the atoms closer together"}}, {"energy_eV": 3000, "distance_Å": {"r²SCAN": 0.4189, "LDA": 0.4183, "PBE0": 0.4189, "ωB97M-V": 0.419, "Hartree–Fock": 0.4194, "ZBL": 0.4229, "Kr–C": 0.4218, "Molière": 0.4459}, "formulas'_errors_in_%_of_r²SCAN's_distance": {"ZBL": 0.9, "Kr–C": 0.7, "Molière": 6.4}, "of_the_methods_but_Hartree–Fock": {"spread_in_%_of_r²SCAN's_distance": 0.2, "against_ZBL": "all stop the atoms closer together"}}]}, "momentum_transfer_cross_section": {"about": "The classical scattering integral of 1 − cos θ over the impact area, at that energy in the centre-of-mass frame, by our own quadrature. A calculated curve counts only where it's positive, so the pair's attraction is left out. The nuclear stopping is the energy that the moving atom loses to one at rest, integrated over the impact area, and so is that area times half its loss in a head-on collision. It's for the elements' mean masses, and leaves out electronic stopping.", "values": [{"energy_eV": 100, "area_Å²": {"r²SCAN": 4.06, "LDA": 4.0, "PBE0": 4.06, "ωB97M-V": 4.07, "Hartree–Fock": 4.13, "MP2": 4.05, "CCSD(T)": 4.06, "ZBL": 4.63, "Kr–C": 4.48, "Molière": 5.03}, "formulas'_errors_in_%_of_r²SCAN's_area": {"ZBL": 14.3, "Kr–C": 10.5, "Molière": 24.0}, "nuclear_stopping": {"As on Se": {"energy_in_the_laboratory_eV": 195, "eV_Å²": {"r²SCAN": 395.0, "ZBL": 451.0}}, "Se on As": {"energy_in_the_laboratory_eV": 205, "eV_Å²": {"r²SCAN": 416.0, "ZBL": 476.0}}}}, {"energy_eV": 300, "area_Å²": {"r²SCAN": 2.5, "LDA": 2.48, "PBE0": 2.5, "ωB97M-V": 2.5, "Hartree–Fock": 2.51, "MP2": 2.49, "CCSD(T)": 2.5, "ZBL": 2.77, "Kr–C": 2.73, "Molière": 3.17}, "formulas'_errors_in_%_of_r²SCAN's_area": {"ZBL": 11.1, "Kr–C": 9.1, "Molière": 26.9}, "nuclear_stopping": {"As on Se": {"energy_in_the_laboratory_eV": 585, "eV_Å²": {"r²SCAN": 730.0, "ZBL": 810.0}}, "Se on As": {"energy_in_the_laboratory_eV": 616, "eV_Å²": {"r²SCAN": 769.0, "ZBL": 854.0}}}}, {"energy_eV": 1000, "area_Å²": {"r²SCAN": 1.39, "LDA": 1.38, "PBE0": 1.39, "ωB97M-V": 1.39, "Hartree–Fock": 1.39, "ZBL": 1.46, "Kr–C": 1.44, "Molière": 1.71}, "formulas'_errors_in_%_of_r²SCAN's_area": {"ZBL": 4.7, "Kr–C": 3.6, "Molière": 22.9}, "nuclear_stopping": {"As on Se": {"energy_in_the_laboratory_eV": 1949, "eV_Å²": {"r²SCAN": 1350.0, "ZBL": 1420.0}}, "Se on As": {"energy_in_the_laboratory_eV": 2054, "eV_Å²": {"r²SCAN": 1430.0, "ZBL": 1490.0}}}}, {"energy_eV": 3000, "area_Å²": {"r²SCAN": 0.723, "LDA": 0.721, "PBE0": 0.723, "ωB97M-V": 0.723, "Hartree–Fock": 0.725, "ZBL": 0.736, "Kr–C": 0.732, "Molière": 0.845}, "formulas'_errors_in_%_of_r²SCAN's_area": {"ZBL": 1.8, "Kr–C": 1.2, "Molière": 16.9}, "nuclear_stopping": {"As on Se": {"energy_in_the_laboratory_eV": 5846, "eV_Å²": {"r²SCAN": 2110.0, "ZBL": 2150.0}}, "Se on As": {"energy_in_the_laboratory_eV": 6162, "eV_Å²": {"r²SCAN": 2230.0, "ZBL": 2270.0}}}}]}, "electronic_states": {"about": "In r²SCAN. The screening is the energy as a share of the bare nuclei's repulsion. The spin is the excess of electrons with one spin over those with the other, or 2S. Where S² is well over S(S + 1), the determinant mixes several spin states, and its spin needn't be the true ground state's. Other methods' spins are given where their lowest configuration's differs. A dipole is positive if the second atom's end is. The next configuration's energy is over the lowest's, and is given only where one that was run lies within 1 eV. It has to differ in its numbers of σ, π, δ or φ electrons, or of doubly filled orbitals.", "values": [{"distance_Å": 0.25, "screening": 0.176, "electrons": "27 σ, 28 π, 12 δ", "spin": 1, "S²": 0.75, "highest_filled_level_eV": -2.72, "dipole_D": -0.36, "next_configuration_eV": 0.36, "starts_tried": 6}, {"distance_Å": 0.3, "screening": 0.136, "electrons": "28 σ, 27 π, 12 δ", "spin": 1, "S²": 0.75, "highest_filled_level_eV": -2.21, "dipole_D": 1.15, "starts_tried": 14}, {"distance_Å": 0.35, "screening": 0.106, "electrons": "28 σ, 27 π, 12 δ", "spin": 1, "S²": 0.75, "highest_filled_level_eV": -3.11, "dipole_D": 0.99, "starts_tried": 13}, {"distance_Å": 0.4, "screening": 0.0845, "electrons": "28 σ, 27 π, 12 δ", "spin": 1, "S²": 0.75, "highest_filled_level_eV": -5.7, "dipole_D": 0.79, "next_configuration_eV": 0.67, "starts_tried": 9}, {"distance_Å": 0.45, "screening": 0.068, "electrons": "28 σ, 28 π, 11 δ", "spin": 1, "S²": 0.75, "highest_filled_level_eV": -3.67, "dipole_D": 0.48, "starts_tried": 17}, {"distance_Å": 0.5, "screening": 0.055, "electrons": "28 σ, 28 π, 11 δ", "spin": 1, "S²": 0.75, "highest_filled_level_eV": -2.74, "dipole_D": 0.3, "next_configuration_eV": 0.66, "starts_tried": 21}, {"distance_Å": 0.6, "screening": 0.0376, "electrons": "28 σ, 30 π, 9 δ", "spin": 3, "S²": 3.76, "highest_filled_level_eV": -3.37, "dipole_D": 0.48, "next_configuration_eV": 0.66, "starts_tried": 18}, {"distance_Å": 0.7, "screening": 0.0246, "electrons": "30 σ, 29 π, 8 δ", "spin": 1, "S²": 0.78, "highest_filled_level_eV": -2.28, "dipole_D": 0.7, "next_configuration_eV": 0.5, "starts_tried": 18}, {"distance_Å": 0.8, "screening": 0.0161, "electrons": "30 σ, 29 π, 8 δ", "spin": 1, "S²": 0.77, "highest_filled_level_eV": -2.23, "dipole_D": 0.78, "starts_tried": 16}, {"distance_Å": 0.9, "screening": 0.011, "electrons": "30 σ, 29 π, 8 δ", "spin": 1, "S²": 0.76, "highest_filled_level_eV": -2.25, "dipole_D": 0.85, "starts_tried": 12}, {"distance_Å": 1.0, "screening": 0.00768, "electrons": "30 σ, 29 π, 8 δ", "spin": 1, "S²": 0.76, "highest_filled_level_eV": -2.33, "dipole_D": 0.9, "starts_tried": 11}, {"distance_Å": 1.1, "screening": 0.00543, "electrons": "30 σ, 29 π, 8 δ", "spin": 1, "S²": 0.76, "highest_filled_level_eV": -2.44, "dipole_D": 0.92, "starts_tried": 11}, {"distance_Å": 1.2, "screening": 0.0038, "electrons": "30 σ, 29 π, 8 δ", "spin": 1, "S²": 0.76, "highest_filled_level_eV": -2.58, "dipole_D": 0.92, "starts_tried": 11}, {"distance_Å": 1.3, "screening": 0.00259, "electrons": "30 σ, 29 π, 8 δ", "spin": 1, "S²": 0.76, "highest_filled_level_eV": -2.75, "dipole_D": 0.88, "starts_tried": 10}, {"distance_Å": 1.4, "screening": 0.00167, "electrons": "30 σ, 29 π, 8 δ", "spin": 1, "S²": 0.76, "highest_filled_level_eV": -2.96, "dipole_D": 0.8, "starts_tried": 10}, {"distance_Å": 1.5, "screening": 0.000983, "electrons": "30 σ, 29 π, 8 δ", "spin": 1, "S²": 0.76, "highest_filled_level_eV": -3.19, "dipole_D": 0.68, "starts_tried": 10}, {"distance_Å": 1.6, "screening": 0.00048, "electrons": "30 σ, 29 π, 8 δ", "spin": 1, "S²": 0.76, "highest_filled_level_eV": -3.45, "dipole_D": 0.51, "starts_tried": 10}, {"distance_Å": 1.8, "screening": -0.000132, "electrons": "30 σ, 29 π, 8 δ", "spin": 1, "S²": 0.76, "highest_filled_level_eV": -3.97, "dipole_D": 0.09, "starts_tried": 9}, {"distance_Å": 2.0, "screening": -0.000403, "electrons": "30 σ, 29 π, 8 δ", "spin": 1, "S²": 0.76, "highest_filled_level_eV": -4.48, "dipole_D": -0.41, "starts_tried": 18}]}, "convergence_with_the_basis": [{"distance_Å": 0.4, "r²SCAN_eV": {"double_zeta": 3459.4, "triple_zeta": 3414.0, "quadruple_zeta": 3409.2}, "triple_over_quadruple_in_%": 0.1}, {"distance_Å": 0.8, "r²SCAN_eV": {"double_zeta": 327.0, "triple_zeta": 325.5, "quadruple_zeta": 324.9}, "triple_over_quadruple_in_%": 0.2}, {"distance_Å": 1.3, "r²SCAN_eV": {"double_zeta": 32.23, "triple_zeta": 32.13, "quadruple_zeta": 32.05}, "triple_over_quadruple_in_%": 0.2}, {"distance_Å": 1.6, "r²SCAN_eV": {"double_zeta": 4.886, "triple_zeta": 4.848, "quadruple_zeta": 4.824}, "triple_over_quadruple_in_%": 0.5}], "against_VASP": {"about": "How close VASP's PAW files can come. These are other runs than those above: r²SCAN without spin and with Fermi smearing of 0.3 eV, for the pair and its atoms, so that both codes treat spin and occupations alike. The values are free energies. VASP had its PBE-made files, a cubic box of 11 Å and the stated cutoff. Its error is against PySCF with all electrons, and includes those of its frozen cores, its overlapping spheres, its cutoff and its box, and that of PySCF's basis. The box's reached 3.5% in tests with Cs, at 3 eV. VASP's error is given as a percentage only where the all-electron repulsion is over 3 eV. A null is a run that didn't converge or finish, as VASP's may not where its spheres overlap far.", "values": [{"distance_Å": 0.9, "all_electrons_eV": 195.4, "VASP_eV": {"As and Se at 400 eV": 164.6, "As_d and Se at 400 eV": 190.2, "As_sv_GW and Se_sv_GW at 900 eV": 253.6}, "error_in_%": {"As and Se at 400 eV": -15.8, "As_d and Se at 400 eV": -2.6, "As_sv_GW and Se_sv_GW at 900 eV": 29.8}}, {"distance_Å": 1.0, "all_electrons_eV": 122.6, "VASP_eV": {"As and Se at 400 eV": 118.7, "As_d and Se at 400 eV": 125.6, "As_sv_GW and Se_sv_GW at 900 eV": 138.5}, "error_in_%": {"As and Se at 400 eV": -3.1, "As_d and Se at 400 eV": 2.5, "As_sv_GW and Se_sv_GW at 900 eV": 13.0}}, {"distance_Å": 1.1, "all_electrons_eV": 78.25, "VASP_eV": {"As and Se at 400 eV": 82.4, "As_d and Se at 400 eV": 82.38, "As_sv_GW and Se_sv_GW at 900 eV": 80.53}, "error_in_%": {"As and Se at 400 eV": 5.3, "As_d and Se at 400 eV": 5.3, "As_sv_GW and Se_sv_GW at 900 eV": 2.9}}, {"distance_Å": 1.2, "all_electrons_eV": 49.66, "VASP_eV": {"As and Se at 400 eV": 54.45, "As_d and Se at 400 eV": 53.03, "As_sv_GW and Se_sv_GW at 900 eV": 49.16}, "error_in_%": {"As and Se at 400 eV": 9.6, "As_d and Se at 400 eV": 6.8, "As_sv_GW and Se_sv_GW at 900 eV": -1.0}}, {"distance_Å": 1.3, "all_electrons_eV": 30.57, "VASP_eV": {"As and Se at 400 eV": 33.89, "As_d and Se at 400 eV": 32.97, "As_sv_GW and Se_sv_GW at 900 eV": 30.12}, "error_in_%": {"As and Se at 400 eV": 10.8, "As_d and Se at 400 eV": 7.8, "As_sv_GW and Se_sv_GW at 900 eV": -1.5}}, {"distance_Å": 1.4, "all_electrons_eV": 17.69, "VASP_eV": {"As and Se at 400 eV": 19.5, "As_d and Se at 400 eV": 19.23, "As_sv_GW and Se_sv_GW at 900 eV": 17.56}, "error_in_%": {"As and Se at 400 eV": 10.3, "As_d and Se at 400 eV": 8.7, "As_sv_GW and Se_sv_GW at 900 eV": -0.7}}, {"distance_Å": 1.5, "all_electrons_eV": 9.019, "VASP_eV": {"As and Se at 400 eV": 9.869, "As_d and Se at 400 eV": 9.903, "As_sv_GW and Se_sv_GW at 900 eV": 9.013}, "error_in_%": {"As and Se at 400 eV": 9.4, "As_d and Se at 400 eV": 9.8, "As_sv_GW and Se_sv_GW at 900 eV": -0.1}}, {"distance_Å": 1.6, "all_electrons_eV": 3.275, "VASP_eV": {"As and Se at 400 eV": 3.636, "As_d and Se at 400 eV": 3.708, "As_sv_GW and Se_sv_GW at 900 eV": 3.279}, "error_in_%": {"As and Se at 400 eV": 11.0, "As_d and Se at 400 eV": 13.2, "As_sv_GW and Se_sv_GW at 900 eV": 0.1}}, {"distance_Å": 1.8, "all_electrons_eV": -2.764, "VASP_eV": {"As and Se at 400 eV": -2.71, "As_d and Se at 400 eV": -2.717, "As_sv_GW and Se_sv_GW at 900 eV": -2.766}}, {"distance_Å": 2.0, "all_electrons_eV": -4.842, "VASP_eV": {"As and Se at 400 eV": -4.851, "As_d and Se at 400 eV": -4.848, "As_sv_GW and Se_sv_GW at 900 eV": -4.845}}, {"distance_Å": 2.2, "all_electrons_eV": -5.106, "VASP_eV": {"As and Se at 400 eV": -5.119, "As_d and Se at 400 eV": -5.114, "As_sv_GW and Se_sv_GW at 900 eV": -5.112}}]}, "run_times": ["a free atom's levels in PySCF, in r²SCAN and then Hartree–Fock, to choose its frozen core, 2 runs (1 atoms): 3 to 7 s each on 16 vCPUs (AMD EPYC, Intel Xeon).", "all-electron runs of a free atom in PySCF: a search of its configurations in r²SCAN, and then LDA, PBE0, ωB97M-V, Hartree–Fock, MP2 and CCSD(T), 2 runs (1 atoms): 25 to 27 s each on 16 vCPUs (AMD EPYC, Intel Xeon).", "all-electron runs of the pair at each distance in PySCF: a search of its configurations in r²SCAN, and then LDA, PBE0, ωB97M-V, Hartree–Fock, MP2 and CCSD(T) (2 atoms): 2,427 s on 32 vCPUs (AMD EPYC).", "a search of the pair's configurations, in all-electron Hartree–Fock in PySCF (2 atoms): 214 s on 16 vCPUs (AMD EPYC).", "all-electron r²SCAN single points without spin in PySCF, of the pair and its atoms (2 atoms): 91 s on 16 vCPUs (Intel Xeon)."]}